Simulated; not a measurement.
{"formula": "Mn4Nb2O9", "space_group": "P-3c1", "property": "relaxed structure and ground state", "method": {"name": "PBE+D3", "program": "dft", "in_general": "The crystal is relaxed with density functional theory in a plane-wave PAW code, using PBE+D3, with spin. That is PBE, a GGA functional, with the D3(BJ) correction for dispersion forces. DFT starts from a learned potential's guess (PET-MAD or PET-OMat) where that lies near the starting structure, and from the starting structure too where the guess goes far. A few collinear magnetic orders are tried wherever a moment survives, and the relaxation keeps the starting symmetry unless such an order lowers it. All this is at 0 K, for perfectly ordered crystals, without zero-point energy, spin–orbit coupling or a Hubbard U."}, "caution": "Some of these results are doubtful; see the notes after them.", "values": {"volume_Å3_per_atom": 11.58, "density_g_per_cm3": 5.25, "formation_energy_eV_per_atom": -2.058, "band_gap_eV": 1.5, "least_direct_gap_eV": 1.5, "magnetic_order": "antiferromagnetic", "net_spin_moment_μB_per_formula_unit": 0.0, "largest_atomic_spin_moment_μB": 3.94}, "structure": {"cell": {"a": 5.293, "c": 14.319}, "sites": [["Mn", "4d", "1/3", "2/3", 0.0162], ["Mn", "4d", "1/3", "2/3", 0.2957], ["Nb", "4c", 0, 0, 0.1407], ["O", "6f", 0.2812, 0, 0.25], ["O", "12g", 0.0197, 0.3361, 0.9154]], "relaxed_in": "PBE+D3", "starting_structure": "a measured one from the Crystallography Open Database", "before_relaxation": {"space_group": "P-3c1", "cell": {"a": 5.329, "c": 14.315}, "sites": [["Mn", "4d", "1/3", "2/3", 0.019], ["Mn", "4d", "1/3", "2/3", 0.3034], ["Nb", "4c", 0, 0, 0.1426], ["O", "6f", 0.276, 0, 0.25], ["O", "12g", 0.028, 0.336, 0.914]]}}, "measured": ["Measured at an unlisted temperature: a = 5.329 Å and c = 14.315 Å (Rohweder and Müller-Buschbaum, Journal of the Less Common Metals, 1988; COD 2002395). The relaxed volume is 1.3% smaller. In the measured cell, the relaxed fractional coordinates put every atom within 0.11 Å of its measured place."], "notes_on_the_results": {"notes": ["Relaxed Mn₄Nb₂O₉: space group P-3c1, 30 atoms in the primitive cell, 11.58 Å³ per atom, 5.25 g/cm³", "Neighbours: Mn1 has 6 O (3 at 2.10 and 3 at 2.23 Å) [MnO₆ octahedron, angles 83 to 100°]. Mn2 has 6 O (3 at 2.03 and 3 at 2.42 Å) [MnO₆ octahedron, uneven bonds, angles 75 to 110°]. Nb has 6 O (3 at 1.91 and 3 at 2.16 Å) [NbO₆ octahedron, uneven bonds, angles 73 to 104°]. O1 has 2 Mn at 2.03 Å and 2 Nb at 2.16 Å. O2 has 1 Nb at 1.91 Å and 3 Mn (1 at 2.10, 1 at 2.23 and 1 at 2.42 Å). The shortest Mn–Mn distance is 3.09 Å, Nb–Nb 3.13 Å and Mn–Nb 3.19 Å.", "Formation energy: −2.058 eV per atom, from antiferromagnetic γ-Mn (space group I4/mmm, not its usual form), bcc Nb (space group Im-3m) and O₂ molecules.", "D3's coefficients for Mn aren't steady in this crystal. As its lengths go from 85% to 102%, their change moves D3's energy by 111 meV per atom, by the program s-dftd3. In our tests of HSE06+D3, crystals in which it moved by over 8 meV per atom typically came out 2% larger in volume than in r²SCAN+rVV10, and others 3% smaller. So this cell and its energy may be false.", "Magnetism: antiferromagnetic, with no net moment. Spins are opposed in all of the Mn1–Mn1 pairs at 3.09 Å and in none of the Mn1–Mn2 pairs at 3.16 Å. The spins form alternating (100) layers, 1.5 to 3.1 Å apart. The moments within atomic spheres, whose radii are about 0.4 of each atom's shortest bond and so grow with it, are Mn1 ±3.94, Mn2 ±3.84 μB.", "This is the lowest state found from 52 collinear starts. On the structure relaxed from parallel spins, rougher runs with fewer k-points give the states these energies in meV per Mn, by the share of pairs that are opposed: this order (none of Mn1–Mn2 at 3.12 Å, all of Mn1–Mn1 at 3.12 Å and all of Mn2–Mn2 at 6.47 Å), −119; half of Mn1–Mn2 at 3.12 Å, all of Mn1–Mn1 at 3.12 Å and all of Mn2–Mn2 at 6.47 Å, −109; half of Mn1–Mn2 at 3.12 Å, all of Mn1–Mn1 at 3.12 Å and none of Mn2–Mn2 at 6.47 Å, −109; all of Mn1–Mn2 at 3.12 Å, all of Mn1–Mn1 at 3.12 Å and all of Mn2–Mn2 at 6.47 Å, −100; parallel, 0. With each relaxed and with the full k-points, this state lies 128 meV per Mn below parallel spins. The list leaves out further states, from −100 up.", "Band gap (PBE+D3): 1.50 eV, direct, at Γ. The conduction bands are as low at M, to within 0.01 eV."], "on_the_method": {"caveats": ["D3's coefficients for Mn aren't steady in this crystal. As its lengths go from 85% to 102%, their change moves D3's energy by 111 meV per atom, by the program s-dftd3. In our tests of HSE06+D3, crystals in which it moved by over 8 meV per atom typically came out 2% larger in volume than in r²SCAN+rVV10, and others 3% smaller. So this cell and its energy may be false.", "D3's coefficients change steeply with this crystal's size, which may have given it a false cell, energy, modulus or magnetic order."]}}, "run_times": {"this_calculation": ["The learned potential PET-OMat, first guess at the structure, which DFT may not use (30 atoms): 15 s on 4 vCPUs (Intel Xeon).", "PBE+D3 single point, 46 runs (30 atoms, spin-polarised): from 8 s to 33 s (both of those: 50 k-points, light settings) on 4 vCPUs, summing to 14 min.", "PBE+D3 single point, 11 runs (spin-polarised): from 10 s (30 atoms, 144 k-points) to 24 s (60 atoms, 36 k-points, light settings) on 16 vCPUs (AMD EPYC), summing to 3.5 min.", "PBE+D3 relaxation, 2 runs (30 atoms, spin-polarised, 7 steps): 11 s (72 k-points) and 20 s (36 k-points) on 16 vCPUs (AMD EPYC).", "PBE+D3 single point with band energies, 2 runs (30 atoms, 144 k-points, spin-polarised): 24 s (bands at 48 k-points) and 38 s (bands at 11 k-points) on 16 vCPUs (AMD EPYC).", "s-dftd3, D3 dispersion energies at several volumes (30 atoms): 1 s on 4 vCPUs (Intel Xeon).", "Together these used 2.3 vCPU-hours."]}}